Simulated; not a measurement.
{"formula": "HfRhPdPt", "space_group": "Pmmm", "property": "plasma frequency and Fermi velocity", "method": {"name": "r²SCAN", "program": "The DFT code and BoltzTraP2 26.3.1", "known_error": "In our tests on 28 metals, its plasma frequencies missed the measured ones by 13% in the median and were mostly too high, most of all in the magnets Fe and FeSn, at 1.7 and 2.6 times the measured."}, "notes": ["BoltzTraP2 interpolated the bands from 510 irreducible k-points. The sums over the Fermi surface are at 300 K, without spin–orbit coupling. The plasma frequency is Drude's, unscreened. All electrons are taken to have one mean free path λ, which isn't calculated. Correlations that make electrons heavier are left out."], "structure": {"cell": {"a": 3.92, "b": 3.947, "c": 4.027}, "sites": [["Hf", "1a", 0, 0, 0], ["Rh", "1f", 0.5, 0.5, 0], ["Pd", "1g", 0, 0.5, 0.5], ["Pt", "1d", 0.5, 0, 0.5]], "relaxed_in": "r²SCAN", "starting_structure": "a calculated one from the Alexandria database"}, "values": {"plasma_frequency_eV": 4.25, "rms_fermi_velocity_1e5_m_per_s": 3.52, "resistivity_times_mean_free_path_1e-16_ohm_m2": 11.0, "lowest_plasma_frequency_eV": 4.1, "highest_plasma_frequency_eV": 4.45, "resistivity_times_mean_free_path_along_best_axis_1e-16_ohm_m2": 9.0, "resistivity_times_mean_free_path_along_worst_axis_1e-16_ohm_m2": 12.8}, "ground_state": {"method": "r²SCAN", "program": "dft", "energy_above_hull_meV_per_atom": 19, "magnetic_order": "none"}, "notes_on_the_results": {"notes": ["The plasma frequency is 4.45 eV along c, 4.18 along b and 4.10 along a, with a root mean square of 4.25. On their own k-mesh, these sums have 0.87 states per eV and atom at the Fermi level.", "The resistivity times λ is 9.00 × 10⁻¹⁶ Ω m² along c, 12.0 along b and 12.8 along a, with a harmonic mean of 11.0."]}, "run_times": {"this_property": ["r²SCAN single point with band energies, 3 runs (4 atoms, 686 k-points): from 10 s (bands at 200 k-points) to 14 s (bands at 320 k-points) on 4 vCPUs (AMD EPYC), summing to 36 s.", "BoltzTraP2, band interpolation and Boltzmann transport, 2 runs (4 atoms, 5 bands): 9 s (200 irreducible k-points) and 12 s (510 irreducible k-points) on 4 vCPUs (Intel Xeon).", "Together these used 3.8 vCPU-minutes."]}}